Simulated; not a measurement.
{"formula": "CrCl2", "space_group": "Pnnm", "property": "relaxed structure and ground state", "method": {"name": "optB88-vdW", "program": "VASP 6.6.1", "in_general": "The crystal is relaxed with density functional theory in VASP, a plane-wave PAW code, using optB88-vdW, a nonlocal van der Waals functional, with spin. DFT starts from a learned potential's guess (PET-MAD or PET-OMat) where that lies near the starting structure, and from the starting structure too where the guess goes far. A few collinear magnetic orders are tried wherever a moment survives, and the relaxation keeps the starting symmetry unless such an order lowers it. All this is at 0 K, for perfectly ordered crystals, without zero-point energy, spin–orbit coupling or a Hubbard U. VASP gives the energies, forces and stresses, and our own optimiser moves the atoms and the cell, with the stress corrected for the finite cutoff.", "caveats": ["This functional's exchange is a GGA's, which makes a magnetic insulator's gap far too narrow, or closes it. In our test rev-vdW-DF2 gave NiCl₂ 1.0 eV, where HSE06 gave 4.2."]}, "notes": ["This functional's exchange is a GGA's, which makes a magnetic insulator's gap far too narrow, or closes it. In our test rev-vdW-DF2 gave NiCl₂ 1.0 eV, where HSE06 gave 4.2."], "structure": {"cell": {"a": 5.886, "b": 6.612, "c": 3.43}, "sites": [["Cr", "2a", 0, 0, 0], ["Cl", "4g", 0.2675, 0.3601, 0]], "relaxed_in": "optB88-vdW", "starting_structure": "a measured one from the Crystallography Open Database", "before_relaxation": {"space_group": "Pnnm", "cell": {"a": 5.957, "b": 6.621, "c": 3.48}, "sites": [["Cr", "2a", 0, 0, 0], ["Cl", "4g", 0.27, 0.359, 0]]}}, "values": {"volume_Å3_per_atom": 22.25, "density_g_per_cm3": 3.06, "formation_energy_eV_per_atom": -1.186, "band_gap_eV": 0.88, "least_direct_gap_eV": 0.93, "magnetic_order": "antiferromagnetic", "net_spin_moment_μB_per_formula_unit": 0.0, "largest_atomic_spin_moment_μB": 3.32}, "measured": ["Measured at an unlisted temperature: a = 5.957 Å, b = 6.621 Å and c = 3.480 Å (Tracy et al., Acta Crystallographica 14, 927, 1961; COD 2310476). The relaxed volume is 2.7% smaller. In the measured cell, the relaxed fractional coordinates put every atom within 0.02 Å of its measured place."], "notes_on_the_results": {"notes": ["Relaxed CrCl₂: space group Pnnm, 6 atoms in the primitive cell, 22.25 Å³ per atom, 3.06 g/cm³", "Neighbours: Cr has 6 Cl (4 at 2.38 and 2 at 2.85 Å) [CrCl₆ octahedron, uneven bonds]. Cl has 3 Cr (2 at 2.38 and 1 at 2.85 Å, the nearest two 92° apart). The shortest Cr–Cr distance is 3.43 Å.", "Formation energy: −1.186 eV per atom, from antiferromagnetic bcc Cr (space group Im-3m) and Cl₂ molecules.", "Magnetism: antiferromagnetic, with no net moment. Spins are opposed in all of the Cr–Cr pairs at 3.43 Å and in half at 4.75 Å. The spins form (111) layers 1.4 Å apart, two up and two down. The moments within atomic spheres, whose radii are about 0.4 of each atom's shortest bond and so grow with it, are Cr ±3.32 μB.", "This is the lowest state found from 13 collinear starts. On the structure relaxed from parallel spins, rougher runs with fewer k-points give the states these energies in meV per Cr, by the share of Cr–Cr pairs that are opposed: this order (all at 3.51 Å, all at 5.88 Å and all at 6.54 Å), −16.9; all at 3.51 Å, none at 5.88 Å and none at 6.54 Å, −16.0; all at 3.51 Å, half at 5.88 Å and all at 6.54 Å, −15.5; all at 3.51 Å, all at 5.88 Å and half at 6.54 Å, −15.4; parallel, 0. With each relaxed and with the full k-points, this state lies 25 meV per Cr below parallel spins. The list leaves out further states, from −15.1 up.", "Band gap (optB88-vdW): 0.88 eV, indirect. The least direct gap is 0.93 eV. That is in the zone of the magnetic cell, which is twice as large as the crystal's primitive cell and folds its bands."]}, "run_times": {"this_calculation": ["VASP, optB88-vdW single point, 20 runs (spin-polarised): from 32 s (6 atoms, 72 k-points, light settings) to 3.5 min (12 atoms, 96 k-points) on 16 vCPUs, summing to 24 min.", "VASP, optB88-vdW single point, 4 runs (24 atoms, spin-polarised, light settings): from 2.2 min to 4.5 min (both of those: 20 k-points) on 32 vCPUs (AMD EPYC), summing to 12 min.", "The learned potential PET-OMat, finite-difference Hessian to precondition DFT's relaxation, 6 runs: from 8 s (6 atoms) to 14 s (12 atoms) on 4 vCPUs (AMD EPYC), summing to 65 s.", "VASP, optB88-vdW relaxation, 6 runs (spin-polarised): from 2.0 min (6 atoms, 72 k-points, 3 steps) to 9.4 min (12 atoms, 32 k-points, 4 steps) on 16 vCPUs, summing to 36 min.", "VASP, optB88-vdW single point with band energies (12 atoms, 96 k-points, bands at 127 k-points, spin-polarised): 7.1 min on 16 vCPUs (AMD EPYC).", "Together these used 25 vCPU-hours."]}}